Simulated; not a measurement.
{"formula": "ScTiCu4Zn2", "space_group": "P4/mmm", "property": "optical response and colour of a metal", "method": {"name": "r²SCAN", "program": "dft", "known_error": "In our tests on 21 metals, its reflectance near 633 nm missed the measured one by 4 percentage points in the median, but by 19 to 28 in copper, TiN and AuAl₂, and in an earlier test by 38 in VN."}, "notes": ["The spectrum is that of independent particles, without local fields or spin–orbit coupling. The free electrons' damping isn't calculated, but taken as 0.1 eV. The transitions between bands are smeared by 0.1 eV, and their lifetimes, which would smooth peaks and dips, are left out.", "A reflectance is a flat surface's at normal incidence, and the colour is that of its mirror reflection in daylight. They and ε are means over polarisations. The film is free-standing and has that mean ε, and the sunlight is AM1.5G. The sphere is far smaller than the wavelength, and a value for a range is a mean over photon energy. The dip is the lowest clear local minimum from 390 to 750 nm, and its place is only rough.", "r²SCAN puts the filled d bands of Cu too high, so any transitions from them begin too low, in a true metal by some tenths of an eV.", "The lowest plasmon is taken as the first energy at which ε₁ rises through zero with an ε₂ under 2, or under 5 if that zero is sharp. The strongest peak of energy loss can lie far higher. Over 8 eV ε₁ often grazes zero, so the plasmon can be many eV wide, and another zero could have counted. Its energy hasn't been tested against measurement."], "values": {"unscreened_plasma_energy_of_free_electrons_eV": 4.31, "least_unscreened_plasma_energy_over_polarisations_eV": 4.15, "polarisation_of_plasmon_and_onset": "none, as they are those of the mean ε", "lowest_plasmon_eV": 13.76, "interband_onset_eV": null, "reflectance_percent": {"450 nm": 38, "550 nm": 41, "633 nm": 48, "650 nm": 50}, "permittivity_at_633_nm": {"ε1": -2.2, "ε2": 11}, "dip_in_reflectance": {"wavelength_nm": 460, "reflectance_percent": 38}, "interband_ε2": {"0.5 eV": 64, "0.75 eV": 44, "1 eV": 38, "1.25 eV": 24, "1.5 eV": 17, "2 eV": 10, "3 eV": 11, "5 eV": 14}, "plasmonic_quality_−ε1/ε2_at_633_nm": 0.2, "colour_CIELAB": {"L*": 71, "a*": 3, "b*": 4, "C*": 5}, "sunlight_absorbed_by_an_opaque_piece_percent": 43, "daylight_through_a_10_nm_film_percent": 39, "width_of_hyperbolic_range_eV": 0.0, "absorption_of_a_small_sphere_in_water_um2_per_um3": {"400 to 700 nm": 19, "700 to 1350 nm": 6.5}, "mean_interband_ε2_from_800_to_2500_nm": 35}, "structure": {"cell": {"a": 4.28, "c": 5.989}, "sites": [["Sc", "1a", 0, 0, 0], ["Ti", "1d", 0.5, 0.5, 0.5], ["Cu", "4i", 0, 0.5, 0.2662], ["Zn", "1b", 0, 0, 0.5], ["Zn", "1c", 0.5, 0.5, 0]], "relaxed_in": "r²SCAN", "starting_structure": "a calculated one from the Open Quantum Materials Database"}, "ground_state": {"method": "r²SCAN", "program": "dft", "energy_above_hull_meV_per_atom": 11, "magnetic_order": "none"}, "notes_on_the_results": {"notes": ["The free electrons' plasma energy is 4.31 eV (4.2 across c and 4.6 along c). The mean ε₁ first rises through zero at 2.12 eV, but with an ε₂ of 10 that is too damped to count as a plasmon. The lowest zero that is sharp, or has little loss, is the plasmon at 13.76 eV.", "Up to 8 eV, the mean ε₂ of the transitions between bands has a local peak of 14 at 5.0 eV. It is already over 1 at 0.3 eV, the lowest energy that is looked at, so no onset is given. A clear window, in which it stays under 1 just above the plasmon, is looked for only where the plasmon lies under 5 eV.", "At 633 nm, depending on the polarisation, it reflects 49% across c and 46% along c, a contrast of 4 points by the unrounded values.", "The absorption of a small sphere of it in water has no strong, clear peak between 0.5 and 5 eV. The sphere's plasmon needs ε₁ near −3.5 and a small ε₂.", "From 4.74 eV to 4.89 eV, ε₁ is negative for one polarisation and positive for another, and that is the widest of several such stretches. But to count as hyperbolic it has to be larger in size than ε₂ in both, and no such range is 0.05 eV wide. Within that stretch it comes nearest at 4.78 eV, where ε is 0.23 + 13i across c and −0.19 + 11i along c."]}, "run_times": {"this_property": ["r²SCAN single point with independent-particle optics (8 atoms, 490 k-points, 245-point k-mesh for the optics, 109 bands, k·p interpolation between the k-points): 51 s on 4 vCPUs (AMD EPYC)."]}}